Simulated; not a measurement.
{"formula": "ScFe6Ga6", "space_group": "Immm", "property": "phonon spectrum", "method": {"name": "harmonic phonons by finite displacements in r²SCAN", "program": "The DFT code for the forces and phonopy 4.13 for the interpolation, with our own scripts for the force constants and sums", "known_error": "In our tests on crystals that r²SCAN makes magnetic metals, the highest optical frequency at Γ, without any longitudinal shift, was typically 4% from the measured one and at worst 19% (12 crystals), but it gave a stable ferromagnet (hcp Co) a large imaginary mode in two programs."}, "notes": ["The force constants are from frozen waves at 12 distinct wavevectors, on a superlattice that is at least 16 Å across.", "The k-mesh stands for a supercell 39 Å across, and not the 48 or more that we aim at in a metal, to keep within our limits on one calculation's memory and time.", "The electrons are smeared by 0.15 eV, which weakens any anomaly that comes from the Fermi surface.", "The sums over the modes are given whether or not the crystal survives to each temperature, and leave out anharmonicity, thermal expansion, the electrons' part and the spins' part.", "The k-points can move a metal's low modes far: in our tests a denser mesh raised one by half in one metal, and made a large imaginary one real in another.", "An instability that the Fermi surface causes between the calculated wavevectors could be missed, as could a weak one to a uniform strain.", "The Debye temperature is that of a Debye spectrum with the same mean frequency, and can lie far from the usual one, which rests on the sound waves.", "The dispersion's lines are in the reciprocal axes of the conventional cell, and run from Γ up to the wave that doubles the primitive cell.", "Wavevectors q are in the reciprocal axes of the conventional cell.", "The remaining notes are on the crystal's structure and ground state.", "r²SCAN can give a metal moments that are too large, or that the real one lacks, and can choose the wrong order."], "structure": {"cell": {"a": 4.974, "b": 8.453, "c": 8.561}, "sites": [["Sc", "2a", 0, 0, 0], ["Fe", "4h", 0, 0.2571, 0.5], ["Fe", "8k", 0.25, 0.25, 0.25], ["Ga", "4g", 0, 0.3278, 0], ["Ga", "4i", 0, 0, 0.3416], ["Ga", "4j", 0.5, 0, 0.1791]], "relaxed_in": "r²SCAN", "starting_structure": "a measured one from the Crystallography Open Database"}, "values": {"has_imaginary_modes": false, "highest_frequency_cm-1": 322, "optical_frequencies_at_gamma_cm-1": [93, 108, 110, 113, 115, 123, 124, 136, 150, 169, 169, 176, 178, 184, 187, 189, 189, 207, 210, 212, 218, 223, 229, 234, 235, 242, 242, 250, 252, 272, 276, 284, 287, 293, 311, 312], "frequencies_at_zone_boundary_cm-1": {"q = (1/2, 1/2, 0)": [68, 83, 93, 96, 119, 124, 124, 133, 138, 141, 142, 145, 150, 157, 169, 173, 176, 178, 199, 204, 205, 205, 206, 219, 234, 236, 237, 240, 243, 247, 252, 260, 263, 266, 270, 282, 290, 304, 310], "q = (0, 1/2, 1/2)": [69, 74, 84, 94, 100, 117, 122, 124, 124, 134, 134, 137, 141, 151, 152, 164, 183, 186, 189, 191, 205, 206, 218, 219, 223, 230, 236, 243, 245, 251, 255, 259, 268, 272, 272, 282, 290, 313, 316], "q = (1/2, 0, 1/2)": [82, 84, 92, 99, 116, 121, 126, 126, 132, 136, 145, 150, 157, 159, 163, 166, 174, 181, 188, 188, 204, 210, 222, 229, 231, 231, 239, 245, 247, 254, 255, 260, 265, 267, 273, 278, 286, 306, 310], "q = (0, 0, 1)": [82, 84, 85, 89, 96, 97, 101, 126, 129, 132, 141, 147, 147, 157, 174, 175, 179, 181, 191, 196, 202, 207, 209, 212, 225, 240, 242, 242, 252, 255, 256, 258, 267, 269, 269, 282, 295, 304, 322]}, "dispersion_cm-1": {"(ζ, 0, 0)": {"ζ = 0": [0, 0, 0, 93, 108, 110, 113, 115, 123, 124, 136, 150, 169, 169, 176, 178, 184, 187, 189, 189, 207, 210, 212, 218, 223, 229, 234, 235, 242, 242, 250, 252, 272, 277, 284, 287, 293, 311, 312], "ζ = 1/2": [79, 86, 90, 102, 103, 118, 120, 132, 139, 142, 144, 147, 151, 152, 154, 176, 181, 190, 201, 203, 206, 209, 210, 213, 215, 229, 238, 239, 242, 250, 252, 267, 269, 269, 276, 280, 283, 302, 310], "ζ = 1": [82, 84, 85, 89, 96, 97, 101, 126, 129, 132, 141, 147, 147, 157, 174, 175, 179, 181, 191, 196, 202, 207, 209, 212, 225, 240, 242, 242, 252, 255, 256, 258, 267, 269, 269, 282, 295, 304, 322]}, "(0, ζ, 0)": {"ζ = 0": [0, 0, 0, 93, 108, 110, 113, 115, 123, 124, 136, 150, 169, 169, 176, 178, 184, 187, 189, 189, 207, 210, 212, 218, 223, 229, 234, 235, 242, 242, 250, 252, 272, 277, 284, 287, 293, 311, 312], "ζ = 1/2": [50, 52, 67, 99, 107, 111, 116, 118, 119, 125, 136, 144, 153, 163, 169, 172, 175, 183, 184, 192, 201, 207, 216, 227, 232, 234, 245, 245, 248, 249, 252, 253, 258, 271, 278, 285, 295, 307, 315], "ζ = 1": [82, 84, 85, 89, 96, 97, 101, 126, 129, 132, 141, 147, 147, 157, 174, 175, 179, 181, 191, 196, 202, 207, 209, 212, 225, 240, 242, 242, 252, 255, 256, 258, 267, 269, 269, 282, 295, 304, 322]}, "(0, 0, ζ)": {"ζ = 0": [0, 0, 0, 93, 108, 110, 113, 115, 123, 124, 136, 150, 169, 169, 176, 178, 184, 187, 189, 189, 207, 210, 212, 218, 223, 229, 234, 235, 242, 242, 250, 252, 272, 277, 284, 287, 293, 311, 312], "ζ = 1/2": [51, 61, 91, 101, 104, 108, 113, 123, 127, 129, 133, 137, 151, 154, 167, 173, 180, 187, 190, 194, 202, 216, 216, 218, 222, 225, 230, 234, 240, 243, 251, 268, 269, 271, 276, 283, 291, 309, 321], "ζ = 1": [82, 84, 85, 89, 96, 97, 101, 126, 129, 132, 141, 147, 147, 157, 174, 175, 179, 181, 191, 196, 202, 207, 209, 212, 225, 240, 242, 242, 252, 255, 256, 258, 267, 269, 269, 282, 295, 304, 322]}}, "density_of_states": {"bin_width_cm-1": 20, "percent_of_modes": [0, 0, 1, 3, 6, 8, 9, 10, 6, 9, 9, 9, 12, 9, 5, 5, 0]}, "mean_frequency_cm-1": 193, "mean_frequency_by_element_cm-1": {"Sc": 186, "Fe": 229, "Ga": 158}, "debye_temperature_of_the_mean_frequency_K": 370, "widest_gap_cm-1": 0, "zero_point_energy_meV_per_atom": 35.9, "vibrational_free_energy_meV_per_atom": {"50 K": 36, "100 K": 33, "200 K": 18, "298 K": -8, "600 K": -129, "1000 K": -349}, "vibrational_entropy_J_per_K_mol_atoms": {"50 K": 1.9, "100 K": 8.3, "200 K": 20.7, "298 K": 29.5, "600 K": 46.2, "1000 K": 58.8}, "isochoric_heat_capacity_J_per_K_mol_atoms": {"50 K": 5.0, "100 K": 13.8, "200 K": 21.0, "298 K": 23.1, "600 K": 24.5, "1000 K": 24.8}, "isochoric_specific_heat_at_298_K_J_per_g_K": 0.375, "mean_on_site_force_constant_N_per_m": {"Sc": 101, "Fe": 183, "Ga": 116}, "rms_displacement_along_one_axis_at_298_K_Å": {"Sc": 0.093, "Fe": 0.065, "Ga": 0.081}, "rms_displacement_along_one_axis_at_0_K_Å": {"Sc": 0.049, "Fe": 0.039, "Ga": 0.042}, "rms_displacement_by_axis_at_298_K_Å": {"Sc": {"a": 0.087, "b": 0.103, "c": 0.086}, "Fe": {"a": 0.063, "b": 0.068, "c": 0.063}, "Ga": {"a": 0.083, "b": 0.078, "c": 0.083}}}, "ground_state": {"method": "r²SCAN", "program": "dft", "energy_above_hull_meV_per_atom": 0, "magnetic_order": "ferromagnetic"}, "notes_on_the_results": {"notes": ["The zone's boundary is listed only where a wave doubles the cell. The softest mode there has 72% of its kinetic energy on Ga and 26% on Sc, and moves the atoms mostly along b. Sc moves furthest.", "The spectrum has no gap wider than 6 cm⁻¹.", "The forces are those of its calculated ferromagnetic order at 0 K."]}, "run_times": {"this_property": ["r²SCAN single point, 126 runs (spin-polarised): from 15 s (13 atoms, 256 k-points) to 12 min (52 atoms, 64 k-points) on 16 vCPUs, summing to 8.4 h.", "phonopy, phonon spectrum and thermal properties from given force constants (13 atoms): 2 s on 4 vCPUs (AMD EPYC).", "phonopy, phonon density of states from given force constants (13 atoms): 2 s on 4 vCPUs (AMD EPYC).", "phonopy, phonon dispersion from given force constants (13 atoms): 2 s on 4 vCPUs (AMD EPYC).", "Together these used 134 vCPU-hours."]}}